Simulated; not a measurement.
{"formula": "TaNi9Ge2", "space_group": "P4/mmm", "property": "optical response and colour of a metal", "method": {"name": "r²SCAN", "program": "dft", "known_error": "In our tests on 21 metals, its reflectance near 633 nm missed the measured one by 4 percentage points in the median, but by 19 to 28 in copper, TiN and AuAl₂, and in an earlier test by 38 in VN."}, "notes": ["The spectrum is that of independent particles, without local fields or spin–orbit coupling. The free electrons' damping isn't calculated, but taken as 0.1 eV. The transitions between bands are smeared by 0.1 eV, and their lifetimes, which would smooth peaks and dips, are left out.", "A reflectance is a flat surface's at normal incidence, and the colour is that of its mirror reflection in daylight. They and ε are means over polarisations. The film is free-standing and has that mean ε, and the sunlight is AM1.5G. The sphere is far smaller than the wavelength, and a value for a range is a mean over photon energy.", "The lowest plasmon is taken as the first energy at which ε₁ rises through zero with an ε₂ under 2, or under 5 if that zero is sharp. The strongest peak of energy loss can lie far higher. Over 8 eV ε₁ often grazes zero, so the plasmon can be many eV wide, and another zero could have counted. Its energy hasn't been tested against measurement."], "values": {"unscreened_plasma_energy_of_free_electrons_eV": 2.22, "least_unscreened_plasma_energy_over_polarisations_eV": 1.25, "polarisation_of_plasmon_and_onset": "across c", "lowest_plasmon_eV": 17.73, "interband_onset_eV": null, "reflectance_percent": {"450 nm": 53, "550 nm": 59, "633 nm": 63, "650 nm": 65}, "permittivity_at_633_nm": {"ε1": -7.5, "ε2": 26}, "interband_ε2": {"0.5 eV": 23, "0.75 eV": 47, "1 eV": 54, "1.25 eV": 59, "1.5 eV": 55, "2 eV": 25, "3 eV": 17, "5 eV": 9.1}, "plasmonic_quality_−ε1/ε2_at_633_nm": 0.29, "colour_CIELAB": {"L*": 82, "a*": 1, "b*": 5, "C*": 5}, "sunlight_absorbed_by_an_opaque_piece_percent": 37, "daylight_through_a_10_nm_film_percent": 19, "width_of_hyperbolic_range_eV": 0.0, "absorption_of_a_small_sphere_in_water_um2_per_um3": {"400 to 700 nm": 13, "700 to 1350 nm": 2.5}, "mean_interband_ε2_from_800_to_2500_nm": 52}, "structure": {"cell": {"a": 3.578, "c": 10.652}, "sites": [["Ta", "1a", 0, 0, 0], ["Ni", "1c", 0.5, 0.5, 0], ["Ni", "2e", 0, 0.5, 0.5], ["Ni", "2h", 0.5, 0.5, 0.3355], ["Ni", "4i", 0, 0.5, 0.1704], ["Ge", "2g", 0, 0, 0.3388]], "relaxed_in": "r²SCAN", "starting_structure": "a calculated one from the Alexandria database"}, "ground_state": {"method": "r²SCAN", "program": "dft", "energy_above_hull_meV_per_atom": 2, "magnetic_order": "none"}, "notes_on_the_results": {"notes": ["The free electrons' plasma energy is 2.22 eV (2.6 across c and 1.2 along c). The plasmon is given for light polarised across c, where the crystal conducts best. That polarisation's ε₁ first rises through zero at 0.34 eV, but with an ε₂ of 37 that is too damped to count as a plasmon. The lowest zero that is sharp, or has little loss, is the plasmon at 17.73 eV.", "Up to 8 eV, the mean ε₂ of the transitions between bands has a local peak of 64 at 1.4 eV. For light polarised across c, the ε₂ of the transitions between bands is already over 1 at 0.3 eV, the lowest energy that is looked at, so no onset is given. A clear window, in which it stays under 1 just above the plasmon, is looked for only where the plasmon lies under 5 eV.", "At 633 nm, depending on the polarisation, it reflects 66% across c and 58% along c, a contrast of 8 points.", "The absorption of a small sphere of it in water has no strong, clear peak between 0.5 and 5 eV, but rises to 52 μm² per μm³ by 5 eV. The sphere's plasmon needs ε₁ near −3.5 and a small ε₂.", "From 4.47 eV to 4.69 eV, ε₁ is negative for one polarisation and positive for another, and that is the widest of several such stretches. But to count as hyperbolic it has to be larger in size than ε₂ in both, and no such range is 0.05 eV wide. Within that stretch it comes nearest at 4.56 eV, where ε is −1.4 + 9.3i across c and 0.74 + 9.2i along c."]}, "run_times": {"this_property": ["r²SCAN single point with independent-particle optics (12 atoms, 432 k-points, 200 bands, k·p interpolation between the k-points): 3.0 min on 4 vCPUs (AMD EPYC)."]}}